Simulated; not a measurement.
{"formula": "La4PdZn3", "space_group": "P4/mmm", "property": "plasma frequency and Fermi velocity", "method": {"name": "r²SCAN", "program": "The DFT code and BoltzTraP2 26.3.1", "known_error": "In our tests on 28 metals, its plasma frequencies missed the measured ones by 13% in the median and were mostly too high, most of all in the magnets Fe and FeSn, at 1.7 and 2.6 times the measured."}, "notes": ["BoltzTraP2 interpolated the bands from 266 irreducible k-points. The sums over the Fermi surface are at 300 K, without spin–orbit coupling. The plasma frequency is Drude's, unscreened. All electrons are taken to have one mean free path λ, which isn't calculated. Correlations that make electrons heavier are left out."], "values": {"plasma_frequency_eV": 3.51, "rms_fermi_velocity_1e5_m_per_s": 3.73, "resistivity_times_mean_free_path_1e-16_ohm_m2": 16.8, "lowest_plasma_frequency_eV": 2.62, "highest_plasma_frequency_eV": 3.87, "resistivity_times_mean_free_path_along_best_axis_1e-16_ohm_m2": 14.1, "resistivity_times_mean_free_path_along_worst_axis_1e-16_ohm_m2": 26.9}, "structure": {"cell": {"a": 3.751, "c": 14.796}, "sites": [["La", "2g", 0, 0, 0.119], ["La", "2g", 0, 0, 0.3739], ["Pd", "1c", 0.5, 0.5, 0], ["Zn", "1d", 0.5, 0.5, 0.5], ["Zn", "2h", 0.5, 0.5, 0.2492]], "relaxed_in": "r²SCAN", "starting_structure": "a calculated one from the Alexandria database"}, "ground_state": {"method": "r²SCAN", "program": "dft", "energy_above_hull_meV_per_atom": 19, "magnetic_order": "none"}, "notes_on_the_results": {"notes": ["The plasma frequency is 3.87 eV in the ab plane and 2.62 along c, with a root mean square of 3.51. On their own k-mesh, these sums have 0.88 states per eV and atom at the Fermi level.", "The resistivity times λ is 14.1 × 10⁻¹⁶ Ω m² in the ab plane and 26.9 along c, with a harmonic mean of 16.8."]}, "run_times": {"this_property": ["r²SCAN single point with band energies, 2 runs (8 atoms, 256 k-points): 19 s (bands at 56 k-points) and 22 s (bands at 110 k-points) on 4 vCPUs (AMD EPYC).", "r²SCAN single point with band energies, 3 runs (8 atoms, 256 k-points): from 9 s (bands at 266 k-points) to 19 s (bands at 320 k-points) on 16 vCPUs (AMD EPYC), summing to 41 s.", "BoltzTraP2, band interpolation and Boltzmann transport, 3 runs (8 atoms, 9 bands): from 7 s (56 irreducible k-points) to 8 s (266 irreducible k-points) on 4 vCPUs (AMD EPYC), summing to 22 s.", "Together these used 15 vCPU-minutes."]}}